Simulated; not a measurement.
{"formula": "MoNiP2", "space_group": "P6_3/mmc", "property": "Seebeck coefficient against doping and temperature", "of": {"carriers": "holes"}, "method": {"name": "Boltzmann equation at a constant relaxation time, on r²SCAN's bands with spin–orbit coupling", "program": "The DFT code and BoltzTraP2 26.3.1", "known_error": "In our tests on six undoped semimetals at 300 K, it had the wrong sign in four, and missed the measured coefficients by 9 to 177 μV/K. In later tests with the DFT code on ScAs and WSi₂, whose bands overlap by over 1 eV, it had the right signs, and missed their small coefficients by up to 7 μV/K. Our only test on a doped crystal whose bands overlap by over 0.1 eV in r²SCAN was Cu₃SbSe₄, which is really a semiconductor, and there it missed measured coefficients by up to 340 μV/K. Our checks add no k-points between the lines that a note describes, so a value can occasionally be off by several times what they show, above all where many bands cross near an edge, as in a supercell."}, "notes": ["Each mass is that of one parabolic band with as many holes and the same conductivity or Seebeck coefficient. Those are of the holes alone, and count the undoped crystal's own among them.", "The values without an axis are for grains of all orientations side by side.", "While one sign of carrier conducts, the coefficient depends on how the relaxation time changes with energy, and not on its length. The second set of values has scattering in proportion to the density of states, which in doped crystals missed measurements by more, nearly always falling short, and sometimes had the wrong sign. Among undoped semimetals it had the measured sign in CoSi, NbP, NbAs, TaAs and ScAs, but on r²SCAN's bands not in Fe₂VAl.", "Doping only moves the Fermi level in the static crystal's bands, which is crude at 10²¹ per cm³. Phonon drag and polarons are left out, and whether the crystal can be so doped or so heated isn't calculated."], "caution": "Some of these results are doubtful; see the notes after them.", "structure": {"cell": {"a": 3.331, "c": 11.133}, "sites": [["Mo", "2b", 0, 0, 0.25], ["Ni", "2a", 0, 0, 0], ["P", "4f", "1/3", "2/3", 0.112]], "relaxed_in": "r²SCAN", "starting_structure": "a calculated one from the Materials Project"}, "values": {"net_doping_per_cm3": [1e+18, 1e+19, 1e+20, 1e+21], "seebeck_coefficient_microvolt_per_K": {"300 K": [-1, -1, -1, -1], "600 K": [-3, -3, -3, -1], "900 K": [-5, -5, -4, 0]}, "seebeck_coefficient_with_scattering_by_density_of_states_microvolt_per_K": {"300 K": [6, 6, 6, 7], "600 K": [12, 12, 12, 11], "900 K": [15, 15, 15, 14]}, "seebeck_coefficient_by_axis_microvolt_per_K": {"a": {"300 K": [-5, -5, -5, -5], "600 K": [-12, -12, -12, -10], "900 K": [-19, -19, -18, -13]}, "c": {"300 K": [7, 7, 7, 6], "600 K": [13, 13, 13, 14], "900 K": [21, 21, 21, 22]}}, "conductivity_over_relaxation_time_1e18_per_ohm_m_s": {"300 K": [230, 230, 230, 230], "600 K": [230, 230, 230, 230], "900 K": [240, 240, 240, 240]}, "conductivity_over_relaxation_time_by_axis_1e18_per_ohm_m_s": {"a": {"300 K": [230, 220, 220, 220], "600 K": [230, 230, 230, 220], "900 K": [230, 230, 230, 220]}, "c": {"300 K": [240, 240, 250, 260], "600 K": [250, 250, 250, 260], "900 K": [250, 250, 250, 260]}}, "undoped_seebeck_coefficient_microvolt_per_K": {"300 K": -1, "600 K": -3, "900 K": -5}, "undoped_seebeck_coefficient_with_scattering_by_density_of_states_microvolt_per_K": {"300 K": 6, "600 K": 12, "900 K": 15}, "undoped_seebeck_coefficient_by_axis_microvolt_per_K": {"a": {"300 K": -5, "600 K": -12, "900 K": -19}, "c": {"300 K": 7, "600 K": 13, "900 K": 21}}, "undoped_conductivity_over_relaxation_time_1e18_per_ohm_m_s": {"300 K": 230, "600 K": 230, "900 K": 240}, "undoped_conductivity_over_relaxation_time_by_axis_1e18_per_ohm_m_s": {"a": {"300 K": 230, "600 K": 230, "900 K": 230}, "c": {"300 K": 240, "600 K": 250, "900 K": 250}}, "undoped_carriers_of_each_sign_per_cm3": {"300 K": 2e+21, "600 K": 2.1e+21, "900 K": 2.2e+21}, "fermi_level_below_the_valence_band_top_eV": {"300 K": [0.61, 0.61, 0.62, 0.67], "600 K": [0.62, 0.62, 0.62, 0.67], "900 K": [0.62, 0.62, 0.63, 0.67]}, "conductivity_mass_in_electron_masses": {"300 K": [0.48, 0.48, 0.48, 0.49], "600 K": [0.49, 0.49, 0.49, 0.5], "900 K": [0.5, 0.5, 0.51, 0.52]}, "seebeck_mass_in_electron_masses": {"300 K": [1.2, 1.2, 1.2, 1.2], "600 K": [1.2, 1.2, 1.2, 1.3], "900 K": [1.3, 1.3, 1.3, 1.3]}, "overlap_of_these_bands_eV": 0.98}, "ground_state": {"method": "r²SCAN", "program": "dft", "energy_above_hull_meV_per_atom": 0, "magnetic_order": "none"}, "notes_on_the_results": {"notes": ["The undoped crystal's own electrons and holes change the coefficient by 10 μV/K or more up to 10²¹ per cm³ at 300 K, up to 10²¹ at 600 K and up to 10²¹ at 900 K, and the second set's often at heavier doping and lower temperature too. Those values, of which some even have their sign reversed, hang on the overlap, and on giving electrons and holes the same relaxation time. r²SCAN can close a real gap. HSE06 gives these bands no gap.", "The bands have an overlap of 0.98 eV, against an overlap of 0.96 eV without spin–orbit coupling. A narrow gap or an overlap can change much with the method, and these results with it.", "Within 0.3 eV of their top, the valence bands have maxima at Γ (one valley).", "The sums count the calculated bands' states within 1.2 eV of the band edges, with BoltzTraP2's limit on the Fermi function's argument (fd._FD_XMAX) set to 60. For the second set, our script finds the mean squared velocity at each energy in bins of 0.005 meV, on up to eight randomly shifted k-meshes.", "BoltzTraP2 interpolated the bands from 3,447 k-points that symmetry leaves distinct, and misses further points in and around the overlap by about 3 meV. The crystal's lattice planes lie up to 11.1 Å apart, so each k-point near a band edge was put on a line of 16 across the zone, at right angles to those planes. As a check, the sums were repeated with lines of half as many, and with a Fourier series that is smoother from one line to the next, and on a coarser mesh of the interpolated bands, each time with other random shifts. That changes the given tables of Seebeck coefficients and conductivities by 3% or less, with a coefficient's size taken as at least 86 μV/K and at most 500.", "If the real crystal has a gap, even HSE06 may leave it too narrow or closed, since the structure was relaxed without one, which can move the bonds that set it.", "The undoped values hang on the overlap, and the coefficient above all on the assumption that electrons and holes have the same relaxation time. At 300, 600 and 900 K the two sets disagree even in its sign, so the bands alone don't settle it.", "No doping that was calculated gives the coefficient the carriers' own sign, so they have no power factor."]}, "run_times": {"this_property": ["r²SCAN+SOC single point with band energies, 4 runs (8 atoms, 588 k-points): from 10 s (bands at 48 k-points) to 35 s (bands at 252 k-points) on 16 vCPUs (AMD EPYC), summing to 98 s.", "r²SCAN+SOC single point with band energies, 11 runs (8 atoms, 588 k-points): from 68 s (bands at 245 k-points) to 4.4 min (bands at 244 k-points) on 4 vCPUs (Intel Xeon), summing to 27 min.", "BoltzTraP2, band interpolation and Boltzmann transport, 3 runs (8 atoms, 10 bands): from 7.0 min (3,447 irreducible k-points) to 7.3 min (2,919 irreducible k-points) on 16 vCPUs, summing to 22 min.", "BoltzTraP2, band interpolation and Boltzmann transport (8 atoms, 10 bands, 3,447 irreducible k-points): 4.0 min on 4 vCPUs (AMD EPYC).", "BoltzTraP2, band interpolation and search for valleys (8 atoms, 10 bands, 764 irreducible k-points): 60 s on 4 vCPUs (AMD EPYC).", "Together these used 8.4 vCPU-hours."]}}